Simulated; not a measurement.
{"formula": "Ag2S", "space_group": "Cmcm", "property": "electric field gradients and quadrupole couplings", "method": {"name": "r²SCAN", "program": "dft", "known_error": "In our tests on 74 crystals, 83 quadrupole couplings of various elements lay typically 10% from the measured ones, and within 25% four times in five, though small ones can be far off."}, "notes": ["The gradients are for atoms at rest. Vzz is the tensor's principal value of largest size. A coupling is the size of eQVzz/h, for the isotope's tabulated quadrupole moment Q (Stone, IAEA, INDC(NDS)-0833, 2021). A site's number counts its element's sites in the structure's order.", "The remaining notes are on the crystal's structure and ground state.", "r²SCAN puts Cu's and Ag's filled d levels too high, so such a compound's gap is typically 0.6 to 1.1 eV too narrow, and can close."], "caution": "Some of these results are doubtful; see the notes after them.", "structure": {"cell": {"a": 4.76, "b": 6.962, "c": 7.381}, "sites": [["Ag", "4a", 0, 0, 0], ["Ag", "4c", 0, 0.387, 0.25], ["S", "4c", 0, 0.7751, 0.25]], "relaxed_in": "r²SCAN", "starting_structure": "a calculated one from the Materials Project"}, "values": {"sites": {"Ag1": {"Vzz_1e21_V_per_m2": -18.1, "asymmetry": 0.01}, "Ag2": {"Vzz_1e21_V_per_m2": 12.5, "asymmetry": 0.87}, "S": {"Vzz_1e21_V_per_m2": -1.46, "asymmetry": 0.21, "Vzz_axis": "along c", "isotope": "33S", "quadrupole_coupling_size_MHz": 2.45, "highest_NQR_line_MHz": 1.23}}}, "ground_state": {"method": "r²SCAN", "program": "dft", "energy_above_hull_meV_per_atom": 0, "magnetic_order": "none"}, "notes_on_the_results": {"notes": ["By Löwdin's projections, S's p orbital along the axis of Vzz holds 1.66 electrons, and the two across it 1.64 each on average. These counts move charge from anions to cations, so they compare only between sites with like neighbours, and to about 0.03 electron. In our tests an imbalance of under 0.2 electron followed the gradient poorly.", "Where the asymmetry is near 1, Vzz's sign and axis say little.", "The remaining notes are on the crystal's structure and ground state.", "Only estimates put some other structures of this formula higher, so one may still be lower. They rest partly on a stored DFT result in the DFT code's r²SCAN+rVV10, shifted by a fit to the scale of the DFT code's r²SCAN, and partly on a structure that a learned potential relaxed, and DFT didn't."]}, "run_times": {"this_property": ["r²SCAN single point with electric field gradients (6 atoms, 405 k-points): 8 s on 4 vCPUs (Intel Xeon).", "r²SCAN single point (6 atoms, 405 k-points): 8 s on 4 vCPUs (AMD EPYC).", "Together these used 64 vCPU-seconds."]}}